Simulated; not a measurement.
{"formula": "Ba4Nb2WO12", "space_group": "R3m", "property": "orbital make-up of the electronic states", "method": {"name": "r²SCAN, with Löwdin's projections of the states", "program": "our DFT code", "known_error": "In our tests on 61 crystals, our DFT code and VASP agreed within 0.05 eV on a centre and 1 point on a share nine times in ten, but another choice of orbitals often changes a share by 10 to 60% of itself, and typically moves a centre by 0.1 eV, or by 0.3 for an early metal's d and 0.7 for a metal's p."}, "notes": ["Our DFT code projects the states on free atoms' orbitals, made orthogonal by Löwdin's method, and our own script averages over energy, so counts and shares are approximate.", "A shell's centre is the mean energy of the middle 80% of its filled states, over all its element's atoms, and its marks are the means around their 10% and 90% points. Its count includes its share of the bonds, so a formally empty shell has one too.", "What a shell has below the lowest energy that is counted, as in the 2s bands of N, O and F, is left out, so its count can be short.", "Energies are from the valence-band top, and states are counted down to −12 eV, or −17 for Ba 5p. A shell may have gaps between its marks, so its centre is a mean and needn't be a level. Weight in a distant band can pull a mark far out, and the centre too.", "The shares of the highest filled and the lowest empty state are means over any states that are degenerate with them. Those within 0.3 eV can differ, since a flatter band nearby can outweigh that state.", "The rest of the states lies in shells that aren't named, such as most elements' outer s, or in no orbital, as between the atoms. Most metals' empty p shells aren't projected on, so their neighbours' counts and shares take in part of that weight.", "The empty d shell of Ba is projected on for the shares, and not for the counts.", "The d shell of Ba is wide enough to take in part of the neighbours' states, so its weight in the filled states can be too high.", "These states are calculated without spin–orbit coupling, which would split Ba 5p and W 5d.", "The remaining notes are on the crystal's structure and ground state.", "In a wide-gap oxide of Ti, V, Nb, Ta, Mo or W, the gap in r²SCAN is typically 0 to 15% below the measured edge of absorption, by our tests."], "values": {"filled_shells": {"Ba 5p": {"electrons_per_atom": 5.9, "centre_eV": -10.24, "lower_mark_eV": -10.8, "upper_mark_eV": -8.7}, "Nb 4d": {"electrons_per_atom": 2.6, "centre_eV": -3.1, "lower_mark_eV": -4.9, "upper_mark_eV": -1.8}, "W 5d": {"electrons_per_atom": 3.1, "centre_eV": -4.01, "lower_mark_eV": -4.8, "upper_mark_eV": -3.0}, "O 2p": {"electrons_per_atom": 5.0, "centre_eV": -1.89, "lower_mark_eV": -4.1, "upper_mark_eV": -0.4}}, "shares_within_0.3_eV_of_the_valence_band_top_percent": {"O 2p": 97, "Ba 5d": 2, "the rest": 1}, "shares_within_0.3_eV_of_the_conduction_band_bottom_percent": {"Nb 4d": 40, "W 5d": 29, "O 2p": 22, "Ba 5d": 5, "the rest": 4}, "shares_of_the_highest_filled_state_percent": {"O 2p": 99, "the rest": 1}, "shares_of_the_lowest_empty_state_percent": {"Nb 4d": 42, "W 5d": 29, "O 2p": 18, "Ba 5d": 4, "the rest": 7}}, "structure": {"cell": {"a": 5.785, "c": 28.143}, "sites": [["Ba", "3a", 0, 0, 0], ["Ba", "3a", 0, 0, 0.1532], ["Ba", "3a", 0, 0, 0.4232], ["Ba", "3a", 0, 0, 0.5792], ["Nb", "3a", 0, 0, 0.2898], ["Nb", "3a", 0, 0, 0.7127], ["W", "3a", 0, 0, 0.8678], ["O", "9b", 0.1631, 0.8369, 0.3277], ["O", "9b", 0.1637, 0.8363, 0.7428], ["O", "9b", 0.1645, 0.8355, 0.9141], ["O", "9b", 0.1753, 0.8247, 0.503]], "relaxed_in": "r²SCAN", "starting_structure": "a calculated one from the Materials Project"}, "ground_state": {"method": "r²SCAN", "program": "our DFT code", "energy_above_hull_meV_per_atom": 0, "magnetic_order": "none"}, "notes_on_the_results": {"notes": ["The highest energy at which Ba 5p holds most of the states is −9.72 eV, and the next band begins 4.90 eV above that."]}, "run_times": {"this_property": ["Our DFT code, r²SCAN single point with density of states, 2 runs (19 atoms, 5×5×5 k-mesh, 11×11×11 k-mesh for the density of states): 50 to 52 s each on 16 vCPUs (AMD EPYC).", "Of these, the runs added for the analysis of the shells (methods run: r²SCAN) used 13 vCPU-minutes.", "Of these, the runs added for the analysis of the band edges (methods run: r²SCAN) used 14 vCPU-minutes.", "A calculation may also rest on runs that weren't added for it."]}}